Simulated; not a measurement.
{"formula": "MgTiPt14", "space_group": "P4/mmm", "property": "electric field gradients and quadrupole couplings", "method": {"name": "r²SCAN", "program": "dft", "known_error": "These runs use's own PAW data, which differ from the ground state's."}, "notes": ["The gradients are for atoms at rest. Vzz is the tensor's principal value of largest size. A coupling is the size of eQVzz/h, for the isotope's tabulated quadrupole moment Q (Stone, IAEA, INDC(NDS)-0833, 2021). A site's number counts its element's sites in the structure's order.", "Spin–orbit coupling is left out, which can move the gradients at and beside Pt. In our tests it moved some heavy elements' by next to nothing, and Bi's in Bi₂Se₃ by over half."], "caution": "Some of these results are doubtful; see the notes after them.", "structure": {"cell": {"a": 5.53, "c": 7.947}, "sites": [["Mg", "1a", 0, 0, 0], ["Ti", "1c", 0.5, 0.5, 0], ["Pt", "1b", 0, 0, 0.5], ["Pt", "1d", 0.5, 0.5, 0.5], ["Pt", "2e", 0, 0.5, 0.5], ["Pt", "2f", 0, 0.5, 0], ["Pt", "8r", 0.2519, 0.2519, 0.2439]], "relaxed_in": "r²SCAN", "starting_structure": "a calculated one from the Alexandria database"}, "values": {"sites": {"Mg": {"Vzz_1e21_V_per_m2": -0.27, "asymmetry": 0.0, "isotope": "25Mg", "quadrupole_coupling_size_MHz": 1.31, "highest_NQR_line_MHz": 0.394}, "Ti": {"Vzz_1e21_V_per_m2": -1.61, "asymmetry": 0.0, "isotope": "49Ti", "quadrupole_coupling_size_MHz": 9.6, "highest_NQR_line_MHz": 2.06}, "Pt1": {"Vzz_1e21_V_per_m2": -5.51, "asymmetry": 0.0, "Vzz_axis": "along c"}, "Pt2": {"Vzz_1e21_V_per_m2": -3.85, "asymmetry": 0.0, "Vzz_axis": "along c"}, "Pt3": {"Vzz_1e21_V_per_m2": 3.47, "asymmetry": 0.7, "Vzz_axis": "along c"}, "Pt4": {"Vzz_1e21_V_per_m2": -8.91, "asymmetry": 0.75, "Vzz_axis": "along c"}, "Pt5": {"Vzz_1e21_V_per_m2": 2.9, "asymmetry": 0.51, "Vzz_axis": "at 18° to its shortest bond (to Ti)"}}}, "ground_state": {"method": "r²SCAN", "program": "dft", "energy_above_hull_meV_per_atom": 40, "magnetic_order": "none"}, "notes_on_the_results": {"notes": ["At Pt1, a coarser mesh of k-points changes the gradient by 9%.", "At Pt2, a coarser mesh of k-points changes the gradient by 9%.", "At Pt3, a coarser mesh of k-points changes the gradient by 12%.", "At Pt5, a coarser mesh of k-points changes the gradient by 10%.", "By Löwdin's projections in the DFT code, Pt1's d orbitals hold 9.03 electrons, and dxy + dx²−y² − (dxz + dyz)/2 − dz² is −0.12, with z along the axis of Vzz; Pt2's d orbitals hold 9.01 electrons, and dxy + dx²−y² − (dxz + dyz)/2 − dz² is −0.08, with z along the axis of Vzz; Pt4's d orbitals hold 8.98 electrons, and dxy + dx²−y² − (dxz + dyz)/2 − dz² is +0.11, with z along the axis of Vzz. These counts move charge from anions to cations, so they compare only between sites with like neighbours, and to about 0.03 electron. A positive imbalance makes Vzz more positive, but uneven p orbitals, which aren't counted, often outweigh it.", "The gradient at Pt1, Pt2, Pt3, Pt4 and Pt5 is what is left of large parts that cancel.", "At Mg and Ti, a coarser mesh of k-points may change the gradient by up to a quarter, or by 0.04 × 10²¹ V/m² where it is small.", "We haven't compared a gradient at Pt1, Pt2, Pt3, Pt4 and Pt5 with measurement, so the known error doesn't cover it."]}, "run_times": {"this_property": ["r²SCAN single point with electric field gradients (16 atoms, 768 k-points): 2.7 min on 4 vCPUs (Intel Xeon).", "r²SCAN single point with electric field gradients on a coarser k-mesh as a check (16 atoms, 392 k-points): 55 s on 4 vCPUs (Intel Xeon).", "r²SCAN single point (16 atoms, 864 k-points): 63 s on 16 vCPUs (Intel Xeon).", "Together these used 31 vCPU-minutes."]}}